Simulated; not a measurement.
{"step": "Ru(CH3C(O)CC(CH3)O)(acac)* → Ru(acac)* + CH3C(O)CC(CH3)O*", "abbreviations": {"acac": "acetylacetonate, C5H7O2"}, "face": "CsCl-type RuSi(110)", "about": "Part of a network of reactions for the thermal atomic layer deposition of RuSi on itself. The slab was cut from the crystal at rev-vdW-DF2's lattice (a = 2.931 Å), and is 6.3 Å thick, with its lowest 50% of atoms held and Ru and Si outermost. In rev-vdW-DF2 it had the lowest surface energy of 8 endings of 5 low-index faces that aren't polar, each in its smallest cell, at chemical potentials midway between those of the film's equilibria with its two neighbouring solids. In rev-vdW-DF2's tests of this slab with Cl, CO and an adatom, a finer k-mesh than the energies' moved an energy of adsorption by up to 0.03 eV (1.5%), a wider cell (where the site was the same) by 0.02 eV (1.1%), and more held layers by 0.04 eV (2.2%), where the percentages are of those energies' mean size. The film is taken to be this form of the crystal, though it may grow in another, or be amorphous.", "method": "Plane-wave PAW DFT in our DFT code. rev-vdW-DF2 made the structures and vibrations, from starts that learned potentials proposed, and r²SCAN+rVV10, optB88-vdW and RPBE are single points on those structures. optB88-vdW is close kin to rev-vdW-DF2, so their agreement shows little, and RPBE has no dispersion, so it binds large fragments too weakly. A star marks what is adsorbed. Each fragment is alone in its cell on a clean face, where a film that grows is crowded and rough. Energies are electronic, with no zero-point energy unless they say so. The slab is Ru56Si56, with its lowest 56 atoms held, in a cell of 1.70 nm² by 25 Å, with a dipole correction. Its k-mesh is 2×2 shifted for structures and 3×3 for energies, which are extrapolated from a Gaussian smearing of 0.2 eV. Each energy had a search for lower electronic states. rev-vdW-DF2's also tested for a magnet, and the other methods have spin only where it found one. Wavenumbers are with the slab held still, so by the reduced mass the stretch of a bond to one of its atoms is too low, by up to about half where that atom is much the lighter. Reactants and products are each at their lowest found, and apart, from runs that aren't among those timed here. Atoms count as bonded within 1.22 times the sum of their covalent radii plus 0.1 Å, and hollows of different stacking aren't told apart.", "search": "The learned potential PET-MAD began 32 scans, and refined the lowest, which it also tried at 24 other places. Another learned potential climbed from 32 copies of the lowest tops. DFT tried 2 of the lowest paths, and a lower one may exist. Moves between sites and conformers are taken to be faster than the step. One calculator jumped between all these structures, which is the likely cause of any warning on its trajectory's energy.", "known_errors": ["Against 15 barriers of small molecules on Ru, Rh, Ir and NiAl, derived from measurements (three are those of functionals that match molecular beams, one of them RPBE), the mean absolute error was 0.41 eV (46% of the mean size) in rev-vdW-DF2, 0.50 (55%) in r²SCAN+rVV10, 0.35 (39%) in optB88-vdW and 0.16 (18%) in RPBE. On average rev-vdW-DF2 put the 7 from the gas 0.56 eV (77%) too low, the 5 splittings on the surface 0.29 eV (31%) too low and the 3 recombinations 0.28 eV (22%) too high. In rev-vdW-DF2, 29 differences between them of over 0.2 eV (0.87 on average) were 58% off, and 86% had the right sign. So rev-vdW-DF2 missed our pass mark (0.2 eV and 25%, with differences under 50% off and 85% right in sign). RPBE met it. Trends between faces are barely tested. No measured case had a halogen, a precursor or a large ligand, or was on Mo or a silicide.", "In all 26 whole reactions that were checked against tabulated enthalpies (of metal halides, carbonyls and RuO₄), all four methods put the way from the gaseous precursor to the film too far uphill, by a mean 1.6 to 1.9 eV a molecule (47% to 57% of the mean size). Their spread doesn't show this error, and how it's shared among the steps is unknown.", "A random 162 steps were searched again on PET-MAD alone, about three times as hard and from another seed. In rev-vdW-DF2 its top was over 0.1 eV lower (about 14% of a typical barrier) in 24, and that much higher in 11. Only 10 of the lower ones were converged saddles that lead to the products, and those were at most 0.5 eV lower.", "As a test of the program alone, VASP made r²SCAN+rVV10 single points on the same structures for 1099 steps of smaller fragments without spin. Its barriers differed from our DFT code's by a mean 0.004 eV (0.6% of their mean size), and by at most 0.03."], "outcome": "The top is a saddle that was converged on DFT's forces, with a negative curvature along its mode. DFT relaxations from its two sides gave the structures before and after it. Those could stop at 0.05 eV/Å, so either may be a shelf and no true minimum.", "top_above_the_reactants_eV": {"rev-vdW-DF2": 1.06, "r²SCAN+rVV10": 1.11, "optB88-vdW": 1.02, "RPBE": 0.81, "range": "0.30 eV, 30% of their mean size (0.09 eV without RPBE)"}, "reaction_energy_eV": {"rev-vdW-DF2": 0.12, "r²SCAN+rVV10": 0.19, "optB88-vdW": -0.08, "RPBE": -1.29, "range": "1.48 eV, 352% of their mean size (0.27 eV without RPBE)", "signs": "differ"}, "rates": {"about": "By transition-state theory, at kT/h over the highest in free energy of the top and the two sides, with no tunnelling, diffusion or count of equivalent paths. Where two fragments meet, a constant is per site, and is to be multiplied by both coverages. The adsorbate's atoms vibrate harmonically on a rigid slab, with imaginary modes and those under 50 cm⁻¹ raised to that, which understates the entropy of what is loosely bound.", "°C": [200, 300, 400], "forward": {"rev-vdW-DF2_zero_point_change_to_the_top_eV": -0.02, "rev-vdW-DF2_prefactor_over_the_top_at_300_°C_per_s": "4.9e+13", "log10_rate_constant_per_s": {"rev-vdW-DF2": [2.5, 4.5, 5.9], "r²SCAN+rVV10": [2.0, 4.1, 5.6], "optB88-vdW": [2.9, 4.9, 6.2], "RPBE": [5.2, 6.7, 7.8], "range": [3.2, 2.6, 2.2], "range_without_RPBE": [0.9, 0.8, 0.6]}}, "backward": {"rev-vdW-DF2_zero_point_change_to_the_top_eV": -0.06, "rev-vdW-DF2_prefactor_over_the_top_at_300_°C_per_s": "2.1e+11", "log10_rate_constant_per_s": {"rev-vdW-DF2": [1.9, 3.5, 4.7], "r²SCAN+rVV10": [2.1, 3.8, 4.9], "optB88-vdW": [0.2, 2.2, 3.5], "RPBE": [-10.5, -6.7, -4.0], "range": [12.6, 10.5, 8.9], "range_without_RPBE": [1.9, 1.6, 1.4]}}}, "in_rev-vdW-DF2": {"apart": {"Ru(CH3C(O)CC(CH3)O)(acac)*": "Ru to 2 Ru and 2 Si; C to 1 Ru (×3); O to 1 Si (×2)", "Ru(acac)*": "Ru to 2 Ru and 2 Si", "CH3C(O)CC(CH3)O*": "O to 1 Si (×2); C to 1 Ru"}, "along_the_path": {"before": {"eV_against_the_top_on_the_structures_mesh": -0.69, "parting_Ru1–O28_Å": 2.1, "bonded": "Ru to 2 Ru and 2 Si; C to 1 Ru; O to 1 Si (×2); C to 2 Ru"}, "top": {"eV_against_the_top_on_the_structures_mesh": 0.0, "parting_Ru1–O28_Å": 2.38, "bonded": "Ru to 3 Ru and 2 Si; C to 1 Ru; O to 1 Si (×2); C to 2 Ru"}, "after": {"eV_against_the_top_on_the_structures_mesh": -0.15, "parting_Ru1–O28_Å": 3.08, "bonded": "Ru to 3 Ru and 2 Si; C to 1 Ru (×2); O to 1 Si (×2); C to 2 Ru"}}, "at_the_top": {"bonds_to_the_slab_Å": {"Ru1–Si(s)": [2.24, 2.43], "Ru1–Ru(s)": [2.52, 3.01, 3.05], "C8–Ru(s)": [2.32], "O21–Si(s)": [1.75], "C22–Ru(s)": [2.22, 2.23], "O28–Si(s)": [1.87]}, "own_bonds_Å": {"C2–C6": 1.5, "Ru1–O7": 2.21, "C6–O7": 1.26, "C6–C8": 1.47, "C8–C10": 1.46, "C10–C11": 1.5, "Ru1–O15": 2.11, "C10–O15": 1.26, "C16–C20": 1.5, "C20–O21": 1.35, "C20–C22": 1.41, "C22–C23": 1.42, "C23–C24": 1.49, "Ru1–O28": 2.38, "C23–O28": 1.32}, "bader_charge_e": -1.85, "bader_charges_e": {"Ru1": 0.09, "C2": -0.0, "C6": 0.83, "O7": -1.11, "C8": -0.16, "C10": 0.81, "C11": 0.0, "O15": -1.09, "C16": 0.03, "C20": 0.52, "O21": -1.32, "C22": -0.28, "C23": 0.61, "C24": 0.03, "O28": -1.25}, "work_function_eV": {"clean": 5.13, "with_it": 4.07}, "d_band_centre_of_the_bonded_atoms_when_clean_eV": -1.32, "largest_move_of_a_slab_atom_Å": 0.38, "wavenumbers_cm-1": "32 62 81 84 89 98 103 111 124 131 140 167 180 190 196 203 220 230 235 245 255 262 271 283 286 385 408 437 452 510 512 549 554 568 590 622 656 786 856 890 921 939 978 980 983 984 989 999 1005 1013 1154 1205 1209 1271 1272 1328 1336 1343 1354 1355 1397 1398 1403 1417 1420 1421 1423 1429 1465 1485 1534 2922 2932 2934 2947 2984 2992 2994 2998 3036 3043 3044 3045 3061", "structure_Å": "Ru1 0.00 0.00 1.60; C2 2.93 2.58 3.50; H3 2.34 3.50 3.43; H4 3.14 2.37 4.56; H5 3.89 2.71 2.98; C6 2.16 1.42 2.93; O7 0.90 1.45 3.00; C8 2.92 0.27 2.43; H9 3.99 0.37 2.60; C10 2.38 -1.02 2.85; C11 3.31 -2.04 3.44; H12 2.85 -3.04 3.41; H13 4.27 -2.06 2.89; H14 3.53 -1.77 4.48; O15 1.15 -1.28 2.82; C16 -2.41 3.06 3.22; H17 -2.13 4.09 2.95; H18 -3.01 3.12 4.15; H19 -1.50 2.48 3.42; C20 -3.23 2.45 2.13; O21 -4.25 3.23 1.70; C22 -3.22 1.09 1.74; C23 -2.77 0.08 2.63; C24 -3.10 0.03 4.09; H25 -3.76 0.84 4.39; H26 -3.57 -0.94 4.31; H27 -2.17 0.07 4.68; O28 -2.10 -0.96 2.17; Si(s) 0.44 1.38 -0.11; Si(s) -1.90 -0.82 0.31; Ru(s) 2.66 0.19 0.12; Ru(s) -1.93 1.71 0.04; Ru(s) 0.37 -1.72 -0.22; Si(s) -4.70 2.79 0.06; Ru(s) -4.37 0.33 0.00"}}, "notes": ["Whatever has over nine atoms other than H is in a wider cell than the rest. Each energy is taken against its own cell's clean slab."], "doubts": ["Some of these results are doubtful; see the notes after them."], "notes_on_the_results": {"doubts": ["On a rigid slab the saddle has no imaginary mode, so its lowest one is left out of the rates."]}, "run_times": ["a search for a fragment's poses with the learned potential PET-MAD (140 atoms): 1,536 s on 16 vCPUs (AMD EPYC).", "a search for a step's saddles with the learned potential PET-MAD (140 atoms): 3,681 s on 16 vCPUs (AMD EPYC).", "rev-vdW-DF2 search for a saddle and its ends in our DFT code, with the learned potential PET-MAD choosing the steps, 2 runs (140 atoms): 3,505 to 6,579 s each on 16 vCPUs (Intel Xeon).", "rev-vdW-DF2 relaxation of a slab in our DFT code (112 atoms): 51 s on 16 vCPUs (AMD EPYC).", "rev-vdW-DF2 single point on a slab in our DFT code, with a search for lower electronic states, 3 runs (112 to 140 atoms): 32 to 483 s each on 16 vCPUs (AMD EPYC).", "r²SCAN+rVV10 single point on a slab in our DFT code, with a search for lower electronic states, 2 runs (112 to 140 atoms): 232 to 392 s each on 16 vCPUs (AMD EPYC, Intel Xeon).", "optB88-vdW single point on a slab in our DFT code, with a search for lower electronic states, 2 runs (112 to 140 atoms): 64 to 244 s each on 16 vCPUs (AMD EPYC, Intel Xeon).", "RPBE single point on a slab in our DFT code, with a search for lower electronic states, 2 runs (112 to 140 atoms): 51 to 72 s each on 16 vCPUs (AMD EPYC, Intel Xeon).", "searches for saddles and their ends with a learned potential, and not DFT (140 atoms): 17 s on one shared H100.", "rev-vdW-DF2 force constants of an adsorbate by finite differences in our DFT code, 5 runs (140 atoms): 820 to 2,779 s each on 16 vCPUs (AMD EPYC, Intel Xeon)."]}